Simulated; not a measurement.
{"formula": "BeO", "space_group": "P6_3mc", "property": "the optical frequencies, with the atoms that move in each", "method": {"name": "lattice dynamics at Γ, starting from the crystal as relaxed in rVV10", "program": "VASP 6.6.1", "run_in": "rVV10", "as_run": ["VASP calculated the vibrations at Γ from displacements in rVV10, for the relaxed crystal."], "in_general": "The harmonic frequencies at the zone centre of the primitive cell are calculated in the ground state's own method and magnetic order, for a metal or an insulator. They leave out the longitudinal shift, anharmonicity and the rest of the zone, so they can't show that a crystal is stable. Against 15 or more crystals' measurements, r²SCAN's and HSE06's highest frequency was typically 2 or 3% off, more if soft. Our DFT code gives the force constants, or VASP the forces on displaced atoms, from which our own scripts take them. The scripts impose the crystal's symmetry and the acoustic sum rule, and find the modes."}, "notes": ["VASP calculated the vibrations at Γ from displacements in rVV10, for the relaxed crystal."], "structure": {"cell": {"a": 2.72, "c": 4.421}, "sites": [["Be", "2b", "1/3", "2/3", 0], ["O", "2b", "1/3", "2/3", 0.3775]], "relaxed_in": "rVV10", "starting_structure": "a measured one from the Crystallography Open Database"}, "values": {"lowest_optical_vibration_at_Γ_in_cm⁻¹": 329, "highest_vibration_at_Γ_without_the_longitudinal_shift_in_cm⁻¹": 866}, "notes_on_the_results": {"notes": ["Optical vibrations at Γ in cm⁻¹, each with the element that has the largest share of its kinetic energy: 329 (×2, 68% O), 660 (64% Be), 664 (×2, 68% Be), 694 (94% O), 705 (×2, 64% Be), 866 (94% Be). In a polar crystal these are the transverse frequencies.", "Each element's frequency in cm⁻¹, if one of its atoms moved in every primitive cell, all in step, with the other atoms held, as a root mean square over sites and directions: Be 621 and O 491. That leaves out the forces between an atom and its own copies, the nearest 2.7 Å away, so an atom that moved alone could be far faster. The root mean square of all the frequencies at Γ, with the three acoustic ones as zero, is 560 cm⁻¹."]}, "run_times": {"this_calculation": ["VASP, rVV10 forces in one displaced cell for Γ phonons, 4 runs (4 atoms, 405 k-points): 19 to 42 s each on 16 vCPUs (AMD EPYC), summing to 2.0 min."]}}